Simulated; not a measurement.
{"formula": "HoMnO3", "space_group": "P6_3cm", "property": "the elastic constants, and the bulk, shear and Young's moduli", "method": {"name": "small strains, starting from the crystal as relaxed in PBE+D3", "program": "our DFT code", "run_in": "PBE+D3", "as_run": ["Our DFT code strained the relaxed crystal, in PBE+D3."], "in_general": "The cell is strained slightly along each independent direction, its atoms are relaxed, and the elastic constants are read from the stresses, in the ground state's own method and magnetic order. The moduli are Hill's means for a dense polycrystal at 0 K. They say how a perfect crystal gives at first, and nothing of when it yields or breaks. Our DFT code, VASP or ABINIT gives the forces and stresses, and our own scripts fit the constants to them. Outside our DFT code they also relax the atoms, and they correct VASP's stress for its cutoff.", "caveats": ["Our PAW files hold the 4f electrons of Ho in the core, as those of a trivalent ion, so its 4f moments and levels are left out unless a method treats that shell by name."]}, "notes": ["Our DFT code strained the relaxed crystal, in PBE+D3."], "values": {"bulk_modulus_in_GPa": 162, "shear_modulus_in_GPa": 73, "Young's_modulus_in_GPa": 191}, "structure": {"cell": {"a": 6.076, "c": 11.456}, "sites": [["Ho", "2a", 0, 0, 0], ["Ho", "4b", "1/3", "2/3", 0.0483], ["Mn", "6c", 0.3339, 0, 0.2778], ["O", "2a", 0, 0, 0.3007], ["O", "4b", "1/3", "2/3", 0.2582], ["O", "6c", 0.304, 0, 0.1147], ["O", "6c", 0.3618, 0, 0.4406]], "relaxed_in": "PBE+D3", "starting_structure": "a measured one from the Crystallography Open Database"}, "notes_on_the_results": {"notes": ["Elastic constants in GPa (atoms relaxed under strains of about 1%, x along a and y in the plane of a and b, averaged over magnetic domains): C₁₁ = 220, C₁₂ = 108, C₁₃ = 127, C₃₃ = 328, C₄₄ = 93.4.", "A polycrystal, by Hill's mean: bulk modulus 162 GPa, shear modulus 73.3 GPa, Young's modulus 191 GPa, Poisson's ratio 0.30."]}, "run_times": {"this_calculation": ["Our DFT code, PBE+D3 relaxation in a fixed cell for the elastic constants, 9 runs (30 atoms, 144 k-points, spin-polarised): from 4.5 min (5 steps) to 32 min (11 steps) on 16 vCPUs, summing to 2.7 h."]}}